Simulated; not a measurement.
{"defect": "Al in place of N", "place": "2.4 Å from the electrode's outer plane at interface 1", "stack": "monoclinic ZrO₂(010) between TiN(001) electrodes", "series": ["The electrode's outermost N site at interface 1, in a stack of monoclinic ZrO₂(010) between TiN(001) electrodes, by what takes it", "Al in place of N, in a stack of monoclinic ZrO₂(010) between TiN(001) electrodes, by its depth"], "model": "The clean cell has 288 atoms and an area of 108 Å², with sides of 10.7 and 10.8 Å. It repeats the electrode and the oxide with no vacuum, so it's a shorted capacitor with two interfaces, whose outer planes of metal are 21.6 Å apart. The electrode is 5 atomic planes of rock-salt TiN(001). It's strained by +3.3% and −2.3% in the plane, to fit the oxide, which has r²SCAN's lattice. The oxide has its exact formula, with no further oxygen for the electrode. From interface 1 to 2, its planes of 8 cations have 12, 12, 16, 16, 16, 16, 13 and 11 O atoms before, between and after them. The electrode has drawn O outwards, so that the oxide's outer layers are rebuilt and have O vacancies of their own. The learned potential PET-MAD annealed its faces from 2200 K, with springs that kept the electrode whole and the layers from mixing. r²SCAN took the lowest of 3 such stacks, tried 14 local disturbances on it (none of the last round lowered it by over 0.06 eV), and relaxed its atoms and period. It is one model, and a real interface has many structures. This stack's scavenging energies on an inner site of N are for the electrode's middle plane. ", "method": "Plane-wave PAW DFT, with waves that fade out about a cutoff of 510 eV and end at 561, a shifted 2×2×1 k-mesh and 0.2 eV of Gaussian smearing, extrapolated to none. The meta-GGA r²SCAN relaxed all the atoms. The screened hybrid HSE06, the meta-GGA LAK and the GGA PBEsol are single points on its structures. Each functional's last run had a search for lower electronic states, and a free spin unless a note says otherwise. A hybrid gives the oxide the widest gap of these, and is the least suited to the metal. The learned potential PET-MAD relaxed 11 starts at this site. r²SCAN relaxed 3 of the resulting forms. Before r²SCAN's lowest form was chosen, another learned potential relaxed 64 distortions of the best so far, and r²SCAN relaxed 2 of the new forms that it gave. The lattice is the clean stack's. Every formation energy includes r²SCAN's step to a 4×4×1 mesh, which is +0.01 eV. The oxide's band edges are its bulk's in the same functional, lined up by the potential at its inner atoms. The cell is neutral, so any charge on the defect comes from the electrodes, whose Fermi level sets it. Every value is for this cell's 9.2 × 10¹³ defects per cm², with no correction to a lone defect. Inside the oxide that density favours smaller charges, lowers a positive defect's levels and raises a negative one's. No value has vibrations or temperature.", "known_errors": "Against 10 measured barriers for electrons, in stacks with stoichiometric interfaces, HSE06 was 1.34 eV off on average (42% of their size), mostly too low. That failed our check, as it did no better between like cases than predicting no change. Against 8 measured barriers for electrons, in stacks with oxidised interfaces, HSE06 was 0.80 eV off on average (25% of their size), mostly too low. That failed our check, as it did no better between like cases than predicting no change. A defect's shift of the barrier had the measured sign in 9 of 9 cases in HSE06, as a median over sites, though 7 of those medians were under 0.1 eV. No formation energy or size of a shift was checked. Where this model's barriers differ from a real gate's, a defect inside the oxide can take another charge there, and its energy differs by about its charge times that. In r²SCAN, doubling the cell's area (at one k-point) lowered the formation energies of charged defects inside the oxide by 0.07 to 0.21 eV in HfO₂ (four cases, averaging 3.5% of their mean size) and by 0.4 to 0.5 eV in SiO₂ (three, 23%). It moved two in amorphous Al₂O₃ by −0.1 and +0.7 eV, the second of which had rebuilt the small cell's glass, and two at an interface by up to 0.06 eV. A harder search, from other random starts, agreed within 0.02 eV in 22 of 23 sampled cases, and lowered one O vacancy in a glass by 1.4 eV (23%). Both used only PET-MAD. Further starts from another learned potential lowered 5 of 50 cases by over 0.1 eV, by a median of 0.4 eV (19%) and up to 4.8, and the method says whether this case had those. No search annealed, so a lower form can still be missed, above all in a glass.", "notes": ["In r²SCAN Zr134 has left its site, 3.1 Å from the electrode's outer plane at interface 1, in the monoclinic ZrO₂, for a place 2.1 Å away and 2.3 Å from the electrode's outer plane at interface 1. So the values are of the defect together with that rearrangement.", "In r²SCAN the bonding also changed over 5 Å from the defect (6 bonds), which is particular to this model, and the bands' shifts include that dipole. Atoms there moved by up to 0.8 Å, so in another cell the energy could differ by half an eV or more.", "In LAK, r²SCAN and PBEsol the oxide's inner atoms hold a little charge at the Fermi level, in the tails of the electrode's states or in states of their own."], "conventions": "A formation energy exchanges atoms with fcc Al and N₂ molecules. A solid element has its r²SCAN structure and no spin, and a hybrid's energy for a metal is a doubtful zero. Edges and peaks count from the Fermi level, and the near atoms' places from the defect, with z rising through the oxide from interface 1 to 2. The barrier runs from the Fermi level to the oxide's conduction edge. The bands' shift fades towards a far electrode because the two are shorted. The barrier's shift follows that of the bands back to the nearer interface, and a positive one raises the electrode's effective work function. A peak is one in the density of Kohn–Sham states on the oxide's atoms near the defect, between −5 and +2.8 eV, and isn't a charge transition level. An orbital of both spins that lay wholly on those atoms would count as two states.", "the_site_in_the_clean_stack_in_r²SCAN": [{"atom": "N116", "bonds_angstrom": ["Ti 2.07", "Ti 2.11", "Ti 2.11", "Ti 2.13", "Ti 2.16"], "bader_charge": -1.74}], "electron_barrier_of_the_clean_interface_eV": {"HSE06": 0.57, "LAK": 0.39, "r²SCAN": 0.38, "PBEsol": 0.32}, "agreement_of_the_functionals": {"formation_energy": "the same sign in all, with a spread of 1.43 eV, or 51% of its mean size", "shift_of_the_barrier": "the same sign in all, with a spread of 0.01 eV, or 10% of its mean size"}, "relaxed_structure": {"r²SCAN": {"bonds_angstrom": {"Al289": {"O144": 1.79, "O138": 1.87, "O126": 1.89, "O122": 1.9, "O137": 1.97}}, "new_bonds_between_host_atoms_angstrom": {"N4–Zr276": 2.7, "N102–Zr134": 2.19, "O124–Zr134": 2.15, "O125–Zr134": 2.11, "Zr129–O140": 2.54, "Zr129–O147": 2.37, "Zr130–O141": 2.29, "O141–Zr155": 2.22, "Zr153–O173": 2.81, "O257–Zr278": 2.49, "O262–Zr278": 2.53, "Zr276–O285": 2.37}, "broken_bonds_angstrom": {"Zr131–O144": 3.32, "Zr133–O146": 3.14, "Zr134–O141": 3.98, "Zr134–O144": 3.66, "Zr134–O148": 3.81, "O141–Zr153": 3.61, "O143–Zr159": 3.1, "O144–Zr160": 3.29, "Zr154–O169": 2.86, "Zr250–O262": 3.05}, "largest_move_of_a_host_atom_angstrom": {"within 5 Å": 2.12, "beyond": 0.78}, "near_atoms_angstrom": {"Al289": [0.0, 0.0, 0.0], "O144": [-0.19, -0.05, 1.77], "O138": [1.79, -0.39, -0.36], "O126": [0.27, 1.86, -0.21], "O122": [-0.18, -1.87, -0.28], "O137": [-1.92, 0.31, -0.28], "Zr131": [-2.2, -1.94, -0.08], "Zr134": [2.45, 1.62, -0.12], "Zr132": [1.86, -2.6, 0.21], "Ti119": [-2.09, 0.41, -2.42], "Zr129": [-1.83, 2.65, 0.27], "Ti118": [0.38, 2.19, -2.42], "Ti114": [2.27, -0.52, -2.42], "Ti115": [-0.21, -2.31, -2.45], "Zr153": [-1.73, 0.19, 2.93], "O149": [2.36, 1.52, 2.02], "O148": [2.56, -1.56, 1.97]}}}, "other_minima_without_the_electronic_search": {"r²SCAN": [{"eV_higher": 0.38, "bonded_to": "five O"}, {"eV_higher": 0.99, "bonded_to": "four O"}, {"eV_higher": 2.61, "bonded_to": "four Ti and two O"}]}, "electrons": {"HSE06": {"oxide_edges_nearest_the_defect_in_the_clean_stack_eV": {"valence": -4.64, "conduction": 0.57}, "those_edges_as_the_layer_of_defects_shifts_them_eV": {"valence": -4.78, "conduction": 0.43}, "peaks_that_it_adds_in_that_gap": [{"eV": -0.59, "state": "filled", "states_on_the_near_atoms": 0.7, "mostly_on": ["Zr134", "Zr129", "O126"]}], "bader_charges": {"Al289": 2.53, "O144": -1.45, "O138": -1.53, "O126": -1.58, "O122": -1.51, "O137": -1.56}, "their_changes_from_the_clean_stack": {"O144": -0.08, "O138": -0.23, "O126": -0.18, "O122": -0.16, "O137": -0.12}, "spin_on_the_near_atoms_muB": 0.03, "shift_of_the_oxide's_bands_eV_by_distance_from_that_interface": {"5 Å": -0.14, "8 Å": -0.11, "11 Å": -0.08, "14 Å": -0.08, "17 Å": -0.07}}, "LAK": {"oxide_edges_nearest_the_defect_in_the_clean_stack_eV": {"valence": -3.9, "conduction": 0.39}, "those_edges_as_the_layer_of_defects_shifts_them_eV": {"valence": -4.03, "conduction": 0.26}, "peaks_that_it_adds_in_that_gap": [{"eV": -0.36, "state": "filled", "states_on_the_near_atoms": 0.6, "mostly_on": ["Zr134", "Zr129", "O126"]}], "bader_charges": {"Al289": 2.54, "O144": -1.45, "O138": -1.52, "O126": -1.57, "O122": -1.5, "O137": -1.55}, "their_changes_from_the_clean_stack": {"O144": -0.09, "O138": -0.24, "O126": -0.18, "O122": -0.16, "O137": -0.12}, "spin_on_the_near_atoms_muB": 0.02, "shift_of_the_oxide's_bands_eV_by_distance_from_that_interface": {"5 Å": -0.13, "8 Å": -0.08, "11 Å": -0.06, "14 Å": -0.06, "17 Å": -0.04}}, "r²SCAN": {"oxide_edges_nearest_the_defect_in_the_clean_stack_eV": {"valence": -3.78, "conduction": 0.38}, "those_edges_as_the_layer_of_defects_shifts_them_eV": {"valence": -3.91, "conduction": 0.24}, "peaks_that_it_adds_in_that_gap": [{"eV": -0.35, "state": "filled", "states_on_the_near_atoms": 0.6, "mostly_on": ["Zr134", "Zr129", "O126"]}], "bader_charges": {"Al289": 2.53, "O144": -1.44, "O138": -1.51, "O126": -1.56, "O122": -1.49, "O137": -1.54}, "their_changes_from_the_clean_stack": {"O144": -0.09, "O138": -0.24, "O126": -0.18, "O122": -0.17, "O137": -0.12}, "spin_on_the_near_atoms_muB": 0.01, "shift_of_the_oxide's_bands_eV_by_distance_from_that_interface": {"5 Å": -0.13, "8 Å": -0.09, "11 Å": -0.07, "14 Å": -0.07, "17 Å": -0.05}}, "PBEsol": {"oxide_edges_nearest_the_defect_in_the_clean_stack_eV": {"valence": -3.28, "conduction": 0.32}, "those_edges_as_the_layer_of_defects_shifts_them_eV": {"valence": -3.4, "conduction": 0.19}, "peaks_that_it_adds_in_that_gap": [{"eV": -0.33, "state": "filled", "states_on_the_near_atoms": 0.6, "mostly_on": ["Zr134", "Zr129", "O126"]}], "bader_charges": {"Al289": 2.47, "O144": -1.39, "O138": -1.46, "O126": -1.51, "O122": -1.45, "O137": -1.49}, "their_changes_from_the_clean_stack": {"O144": -0.1, "O138": -0.25, "O126": -0.19, "O122": -0.18, "O137": -0.13}, "spin_on_the_near_atoms_muB": 0.0, "shift_of_the_oxide's_bands_eV_by_distance_from_that_interface": {"5 Å": -0.13, "8 Å": -0.08, "11 Å": -0.06, "14 Å": -0.06, "17 Å": -0.05}}}, "run_times": ["search of the defect's forms with the learned potential PET-MAD (288 atoms): 325 s on 16 vCPUs (AMD EPYC).", "relaxation with r²SCAN (288 atoms): 156 s on 16 vCPUs (AMD EPYC).", "single point with r²SCAN, 5 runs (288 atoms): 542 to 2,227 s each on 32 vCPUs (AMD EPYC, AMD EPYC 9755).", "relaxation with r²SCAN, 7 runs (288 atoms): 339 to 3,390 s each on 32 vCPUs (AMD EPYC, AMD EPYC 9755, Intel Xeon).", "relaxations with a learned potential, and not DFT (288 atoms): 12 s on one shared H100.", "single point with HSE06 (288 atoms): 288 s on one H200.", "run in the DFT code that needed a larger machine (288 atoms): 5,416 s on 60 vCPUs (Intel Xeon).", "single point with HSE06 (288 atoms): 334 s on one H100.", "single point with LAK, 2 runs (288 atoms): 827 to 4,980 s each on 32 vCPUs (AMD EPYC, AMD EPYC 9755).", "single point with PBEsol, 2 runs (288 atoms): 513 to 1,731 s each on 32 vCPUs (AMD EPYC, AMD EPYC 9755)."]}